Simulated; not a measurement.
{"material": "InP₃ on 6H-SiC(000-1)", "family": "contacts to silicon carbide", "design": {"semiconductor": "6H-SiC", "face": "(000-1)", "contact": "InP3"}, "name": "InP₃ on 6H-SiC(000-1)", "semiconductor": "6H-SiC", "semiconductor_face": "(000-1)", "contact": "InP3", "contact_structure": "relaxed from COD 1536650", "contact_space_group": "R-3m", "spin": "none, so any magnetic order is left out", "terminating_element": null, "segregated_element": null, "method": "Periodic cells of alternating semiconductor and contact, each with two interfaces and its own orientation of the contact, which takes the strain. The learned potential PET-MAD chose each cell's endings and arrangement. Our DFT code then relaxed all but the semiconductor's middle in r²SCAN (PAW, 480 eV). A barrier joins r²SCAN's Fermi level to the bulk's HSE06 band edges through the electrostatic potential in that middle, with spin–orbit coupling in the valence edge. It is the named face's, and the interface energy is the mean of that face's and the opposite one's. The interface energy is against the bulk semiconductor and the strained contact, whose strain energy is the learned potential's, at the chemical potentials given, which are in the middle of any range that is left free, and against the pure element for any added atoms. That with no reservoir has each cell at the potentials that favour it least, of those that the two crystals allow. A relaxation has settled once its forces are under 0.12 eV/Å and the next step promises under 0.03 eV, or once they are under 0.35 eV/Å and two steps have gained under 0.03 eV.", "check_against_measurements": {"summary": "This method failed its comparison with measurements on such contacts. Against 8 published barriers of cleanly laid or reacted contacts on bare 6H-SiC, it was 0.39 eV off (root mean square), and 0.18 eV too high on average. Seven more, on oxygen-covered 3C-SiC, were 0.71 eV too low. Over all 15, the difference between two contacts was 0.51 eV off, which is worse than the 0.41 eV of predicting none, and had the right sign in only 12 of 23 pairs that differ by 0.2 eV or more. Most compounds, and interface energies, are unchecked. The calculated gaps are 0.11 to 0.14 eV under the measured ones in Hara's thesis (Kyoto University). So these values are this method's, and aren't known to be a real contact's.", "properties": {}}, "notes": ["on this polar face the barrier is rough, as the potential's slope in the semiconductor's middle is followed in a straight line to the face", "every interface is clean and at 0 K; the search lets the outer 3 to 4 Å of each crystal mix, which for a reactive metal can take up most or all of the contact, as that may be only 11 Å thick", "the search is short and can miss the lowest arrangement, and the barriers have no image lowering or band bending", "the k-mesh is shifted to leave out the zone's centre, so states at a band's very edge aren't sampled; a negative barrier means that the Fermi level lies in the band, and its size is rough", "VASP supplied the band edges' small steps from the k-mesh to the true extrema, and the spin–orbit shift", "the search could add or remove outer atoms, so the element that meets the contact needn't be the one that usually ends this face"], "electron_barrier_eV": 0.77, "hole_barrier_eV": 2.14, "hse06_band_gap_eV": 2.91, "interface_energy_J_per_m2": 1.47, "interface_energy_with_no_reservoir_J_per_m2": 1.51, "values_are": "means over the cells", "cells_without_a_result": 0, "barrier_standard_error_eV": 0.41, "barrier_standard_error_is": "from these cells' scatter", "chemical_potentials_against_the_elements_eV": {"Si": -0.36, "C": -0.36, "In": -0.29, "P": -0.1}, "cells": [{"contact_face": "(11-23)", "contact_strains_percent": [3.7, -3.0], "area_angstrom2": 65.6, "formula": "C72In10P32Si73", "electron_barrier_eV": 0.36, "hole_barrier_eV": 2.55, "interface_energy_J_per_m2": 1.45, "rough_electron_barrier_at_the_opposite_face_eV": 0.4, "k_mesh": [6, 2, 1], "largest_force_eV_per_angstrom": 0.05, "relaxation_settled": true, "thickest_mixed_layer_angstrom": 0.1, "contact_atoms": 42, "contact_atoms_over_3.6_angstrom_from_the_semiconductors": 26, "structure_from_the_learned_potential": {"lattice_angstrom": [[4.615, 2.664, 0.0], [-6.153, 10.658, 0.0], [3.438, -2.295, 36.472]], "species": ["P", "P", "P", "In", "In", "In", "P", "P", "P", "P", "P", "P", "P", "Si", "Si", "Si", "Si", "Si", "Si", "Si", "Si", "C", "C", "C", "C", "C", "C", "C", "C", "Si", "Si", "Si", "Si", "Si", "Si", "Si", "Si", "C", "C", "C", "C", "C", "C", "C", "C", "Si", "Si", "Si", "Si", "Si", "Si", "Si", "Si", "C", "C", "C", "C", "C", "C", "C", "C", "Si", "Si", "Si", "Si", "Si", "Si", "Si", "Si", "C", "C", "C", "C", "C", "C", "C", "C", "Si", "Si", "Si", "Si", "Si", "Si", "Si", "Si", "C", "C", "C", "C", "C", "C", "C", "C", "Si", "Si", "Si", "Si", "Si", "Si", "Si", "Si", "C", "C", "C", "C", "C", "C", "C", "C", "Si", "Si", "Si", "Si", "Si", "Si", "Si", "Si", "C", "C", "C", "C", "C", "C", "C", "C", "Si", "Si", "Si", "Si", "Si", "Si", "Si", "Si", "C", "C", "C", "C", "C", "C", "C", "C", "Si", "Si", "Si", "Si", "Si", "Si", "Si", "Si", "C", "C", "C", "C", "C", "C", "C", "C", "P", "P", "P", "P", "P", "Si", "P", "In", "In", "P", "In", "P", "P", "P", "P", "P", "In", "P", "P", "In", "P", "P", "P", "P", "In", "P", "P", "In", "P", "P"], "cartesian_positions_angstrom": [[0.163, 6.231, -15.736], [3.34, 1.055, -15.668], [1.952, 7.474, -15.736], [1.057, -0.204, -15.462], [0.312, 3.83, -14.491], [-3.836, 7.061, -13.083], [-5.441, 10.265, -12.641], [-1.852, 9.921, -12.629], [0.351, 7.091, -12.658], [-2.038, 4.144, -12.647], [2.296, 4.622, -12.599], [-2.785, 11.959, -12.587], [-0.034, 1.716, -12.538], [-3.11, 7.134, -10.468], [-1.562, 9.775, -10.402], [0.038, 7.104, -10.423], [-1.568, 4.434, -10.4], [1.613, 4.452, -10.367], [-4.681, 9.806, -10.362], [-3.047, 12.385, -10.338], [0.018, 1.788, -10.309], [-1.547, 6.231, -9.856], [0.021, 3.588, -9.819], [-3.119, 8.904, -9.806], [-0.012, 8.883, -9.798], [3.105, 3.52, -9.739], [1.544, 0.903, -9.729], [1.548, 6.204, -9.73], [-1.528, 11.526, -9.711], [-1.548, 6.225, -7.916], [-0.003, 8.885, -7.896], [-3.093, 8.883, -7.887], [0.004, 3.571, -7.875], [3.088, 3.543, -7.84], [1.54, 6.217, -7.855], [-4.612, 11.547, -7.831], [-1.53, 11.539, -7.831], [-1.545, 7.996, -7.285], [-3.078, 5.336, -7.272], [-0.012, 5.34, -7.264], [-1.527, 2.666, -7.258], [1.536, 2.674, -7.246], [0.005, 10.65, -7.245], [-3.077, 10.652, -7.241], [-1.531, 13.318, -7.228], [-4.61, 7.988, -5.347], [-3.075, 10.652, -5.34], [-3.075, 5.333, -5.361], [-1.538, 7.993, -5.365], [-1.533, 2.668, -5.349], [-0.006, 5.333, -5.355], [0.003, -0.002, -5.334], [1.537, 2.67, -5.341], [-1.536, 11.542, -4.72], [1.541, 0.89, -4.72], [-0.0, 8.877, -4.729], [-3.074, 8.876, -4.723], [1.538, 6.219, -4.733], [-1.541, 6.219, -4.729], [3.078, 3.555, -4.722], [0.0, 3.557, -4.723], [-1.538, 11.546, -2.831], [1.538, 0.888, -2.831], [0.0, 8.882, -2.831], [-3.077, 8.882, -2.831], [1.538, 6.217, -2.831], [-1.538, 6.217, -2.831], [3.077, 3.553, -2.831], [0.0, 3.553, -2.831], [-3.077, 12.434, -2.204], [0.0, 1.776, -2.204], [-1.538, 9.77, -2.204], [-4.615, 9.77, -2.204], [0.0, 7.105, -2.204], [-3.077, 7.105, -2.204], [1.538, 4.441, -2.204], [-1.538, 4.441, -2.204], [-3.077, 12.434, -0.317], [0.0, 1.776, -0.317], [-1.538, 9.77, -0.317], [-4.615, 9.77, -0.317], [0.0, 7.105, -0.317], [-3.077, 7.105, -0.317], [1.538, 4.441, -0.317], [-1.538, 4.441, -0.317], [-4.615, 7.993, 0.307], [-3.077, 10.658, 0.307], [-3.077, 5.329, 0.307], [-1.538, 7.993, 0.307], [-1.538, 2.664, 0.307], [0.0, 5.329, 0.307], [0.0, 0.0, 0.307], [1.538, 2.664, 0.307], [-4.615, 7.993, 2.2], [-3.077, 10.658, 2.2], [-3.077, 5.329, 2.2], [-1.538, 7.993, 2.2], [-1.538, 2.664, 2.2], [0.0, 5.329, 2.2], [0.0, 0.0, 2.2], [1.538, 2.664, 2.2], [-3.077, 12.434, 2.831], [0.0, 1.776, 2.831], [-1.538, 9.77, 2.831], [-4.615, 9.77, 2.831], [0.0, 7.105, 2.831], [-3.077, 7.105, 2.831], [1.538, 4.441, 2.831], [-1.538, 4.441, 2.831], [-3.071, 12.433, 4.705], [0.005, 1.782, 4.707], [-1.538, 9.76, 4.72], [-4.612, 9.762, 4.714], [-0.005, 7.1, 4.725], [-3.08, 7.098, 4.73], [1.538, 4.443, 4.712], [-1.543, 4.445, 4.722], [-1.54, 11.54, 5.342], [1.544, 0.885, 5.325], [-0.006, 8.87, 5.366], [-3.076, 8.876, 5.36], [1.537, 6.213, 5.353], [-1.54, 6.216, 5.375], [3.085, 3.555, 5.322], [-0.003, 3.559, 5.345], [3.092, 3.557, 7.187], [-4.605, 11.545, 7.191], [-1.542, 11.532, 7.218], [-0.0, 3.568, 7.226], [1.54, 6.214, 7.241], [-3.084, 8.87, 7.249], [-0.016, 8.858, 7.26], [-1.544, 6.219, 7.276], [1.554, 2.67, 7.791], [-6.139, 10.657, 7.819], [-0.013, 10.644, 7.856], [-1.528, 2.647, 7.858], [1.533, 7.978, 7.884], [-3.091, 10.658, 7.874], [0.012, 5.339, 7.904], [-1.568, 7.993, 7.943], [1.557, 2.684, 9.636], [-6.132, 10.66, 9.678], [-0.031, 10.596, 9.726], [-1.502, 2.64, 9.746], [1.53, 7.975, 9.778], [-3.122, 10.671, 9.762], [0.047, 5.351, 9.82], [-1.558, 7.999, 9.882], [0.048, 3.541, 10.312], [-1.56, 11.54, 10.322], [3.104, 3.488, 10.366], [1.509, 0.957, 10.359], [-0.01, 8.862, 10.41], [-1.544, 6.192, 10.425], [-3.192, 8.917, 10.455], [1.633, 6.203, 10.471], [-1.448, 11.818, 12.115], [3.156, 2.962, 12.155], [0.118, 3.347, 12.146], [1.451, 1.455, 12.166], [-3.788, 8.984, 12.232], [2.381, 6.44, 12.246], [-1.592, 5.959, 12.294], [0.532, 9.109, 12.623], [-2.63, 10.399, 14.165], [1.272, 5.673, 14.027], [2.917, 3.854, 14.952], [0.208, 8.873, 15.147], [0.764, 2.263, 15.204], [-1.844, 8.087, 15.27], [1.461, 7.136, 15.664], [-4.506, 11.034, 15.912], [-0.74, 5.564, 16.336], [-1.569, 12.329, 15.876], [0.241, 3.217, 17.144], [-0.453, 10.581, 17.557], [2.977, 4.798, 17.599], [-2.375, 8.636, 17.347], [3.878, 3.091, 18.689], [-1.602, 6.897, 18.511], [1.917, 1.282, 18.526], [-3.498, 5.809, 18.859], [-3.344, 10.119, 20.291], [1.991, 6.046, 19.822], [-4.983, 8.669, 20.19], [-0.14, 4.5, 20.771]]}, "structure_relaxed_in_r2scan": {"lattice_angstrom": [[4.615, 2.664, 0.0], [-6.153, 10.658, 0.0], [3.436, -2.401, 36.553]], "species": ["P", "P", "P", "In", "In", "In", "P", "P", "P", "P", "P", "P", "P", "Si", "Si", "Si", "Si", "Si", "Si", "Si", "Si", "C", "C", "C", "C", "C", "C", "C", "C", "Si", "Si", "Si", "Si", "Si", "Si", "Si", "Si", "C", "C", "C", "C", "C", "C", "C", "C", "Si", "Si", "Si", "Si", "Si", "Si", "Si", "Si", "C", "C", "C", "C", "C", "C", "C", "C", "Si", "Si", "Si", "Si", "Si", "Si", "Si", "Si", "C", "C", "C", "C", "C", "C", "C", "C", "Si", "Si", "Si", "Si", "Si", "Si", "Si", "Si", "C", "C", "C", "C", "C", "C", "C", "C", "Si", "Si", "Si", "Si", "Si", "Si", "Si", "Si", "C", "C", "C", "C", "C", "C", "C", "C", "Si", "Si", "Si", "Si", "Si", "Si", "Si", "Si", "C", "C", "C", "C", "C", "C", "C", "C", "Si", "Si", "Si", "Si", "Si", "Si", "Si", "Si", "C", "C", "C", "C", "C", "C", "C", "C", "Si", "Si", "Si", "Si", "Si", "Si", "Si", "Si", "C", "C", "C", "C", "C", "C", "C", "C", "P", "P", "P", "P", "P", "Si", "P", "In", "In", "P", "In", "P", "P", "P", "P", "P", "In", "P", "P", "In", "P", "P", "P", "P", "In", "P", "P", "In", "P", "P"], "cartesian_positions_angstrom": [[0.188, 6.294, -15.831], [3.267, 1.124, -15.776], [1.973, 7.548, -15.746], [0.989, -0.138, -15.596], [0.198, 3.89, -14.617], [-3.777, 7.065, -13.065], [-5.431, 10.266, -12.673], [-1.827, 9.921, -12.639], [0.367, 7.082, -12.659], [-2.031, 4.138, -12.632], [2.32, 4.618, -12.627], [-2.748, 11.944, -12.597], [-0.022, 1.723, -12.552], [-3.108, 7.126, -10.48], [-1.561, 9.77, -10.402], [0.038, 7.098, -10.424], [-1.569, 4.43, -10.394], [1.612, 4.447, -10.375], [-4.674, 9.795, -10.366], [-3.041, 12.378, -10.336], [0.022, 1.78, -10.325], [-1.544, 6.224, -9.838], [0.02, 3.576, -9.806], [-3.115, 8.897, -9.794], [-0.013, 8.876, -9.786], [3.109, 3.516, -9.734], [1.546, 0.894, -9.722], [1.547, 6.199, -9.715], [-1.527, 11.521, -9.697], [-1.546, 6.221, -7.915], [-0.004, 8.88, -7.898], [-3.094, 8.878, -7.887], [0.006, 3.566, -7.878], [3.088, 3.536, -7.845], [1.538, 6.211, -7.855], [-4.609, 11.542, -7.835], [-1.528, 11.532, -7.831], [-1.546, 7.992, -7.273], [-3.077, 5.331, -7.262], [-0.011, 5.333, -7.251], [-1.527, 2.66, -7.25], [1.536, 2.668, -7.238], [0.004, 10.645, -7.233], [-3.076, 10.649, -7.231], [-1.53, 13.314, -7.221], [-4.611, 7.986, -5.346], [-3.077, 10.651, -5.341], [-3.076, 5.332, -5.362], [-1.54, 7.991, -5.365], [-1.534, 2.665, -5.351], [-0.007, 5.331, -5.355], [0.002, -0.004, -5.335], [1.535, 2.667, -5.343], [-1.537, 11.541, -4.715], [1.54, 0.889, -4.715], [-0.002, 8.875, -4.723], [-3.075, 8.876, -4.718], [1.538, 6.217, -4.728], [-1.541, 6.218, -4.723], [3.076, 3.553, -4.717], [-0.001, 3.556, -4.718], [-1.538, 11.546, -2.831], [1.538, 0.888, -2.831], [0.0, 8.882, -2.831], [-3.077, 8.882, -2.831], [1.538, 6.217, -2.831], [-1.538, 6.217, -2.831], [3.077, 3.553, -2.831], [0.0, 3.553, -2.831], [-3.077, 12.434, -2.204], [0.0, 1.776, -2.204], [-1.538, 9.77, -2.204], [-4.615, 9.77, -2.204], [0.0, 7.105, -2.204], [-3.077, 7.105, -2.204], [1.538, 4.441, -2.204], [-1.538, 4.441, -2.204], [-3.077, 12.434, -0.317], [0.0, 1.776, -0.317], [-1.538, 9.77, -0.317], [-4.615, 9.77, -0.317], [0.0, 7.105, -0.317], [-3.077, 7.105, -0.317], [1.538, 4.441, -0.317], [-1.538, 4.441, -0.317], [-4.615, 7.993, 0.307], [-3.077, 10.658, 0.307], [-3.077, 5.329, 0.307], [-1.538, 7.993, 0.307], [-1.538, 2.664, 0.307], [0.0, 5.329, 0.307], [0.0, 0.0, 0.307], [1.538, 2.664, 0.307], [-4.615, 7.993, 2.2], [-3.077, 10.658, 2.2], [-3.077, 5.329, 2.2], [-1.538, 7.993, 2.2], [-1.538, 2.664, 2.2], [0.0, 5.329, 2.2], [0.0, 0.0, 2.2], [1.538, 2.664, 2.2], [-3.077, 12.434, 2.831], [0.0, 1.776, 2.831], [-1.538, 9.77, 2.831], [-4.615, 9.77, 2.831], [0.0, 7.105, 2.831], [-3.077, 7.105, 2.831], [1.538, 4.441, 2.831], [-1.538, 4.441, 2.831], [-3.07, 12.434, 4.707], [0.005, 1.784, 4.709], [-1.537, 9.763, 4.72], [-4.611, 9.766, 4.715], [-0.002, 7.103, 4.724], [-3.078, 7.101, 4.73], [1.539, 4.446, 4.713], [-1.54, 4.447, 4.722], [-1.538, 11.542, 5.342], [1.545, 0.888, 5.327], [-0.005, 8.874, 5.361], [-3.076, 8.88, 5.357], [1.54, 6.217, 5.349], [-1.537, 6.22, 5.369], [3.085, 3.556, 5.322], [-0.001, 3.562, 5.344], [3.092, 3.561, 7.192], [-4.601, 11.549, 7.199], [-1.536, 11.538, 7.224], [0.003, 3.571, 7.229], [1.542, 6.216, 7.239], [-3.077, 8.876, 7.25], [-0.01, 8.863, 7.259], [-1.539, 6.223, 7.274], [1.556, 2.674, 7.792], [-6.136, 10.664, 7.82], [-0.005, 10.65, 7.852], [-1.528, 2.652, 7.851], [1.539, 7.98, 7.874], [-3.082, 10.665, 7.872], [0.016, 5.342, 7.897], [-1.561, 7.997, 7.93], [1.56, 2.683, 9.644], [-6.128, 10.663, 9.688], [-0.016, 10.604, 9.731], [-1.498, 2.643, 9.743], [1.538, 7.978, 9.774], [-3.109, 10.679, 9.772], [0.052, 5.352, 9.82], [-1.551, 8.001, 9.875], [0.049, 3.544, 10.308], [-1.54, 11.545, 10.329], [3.104, 3.494, 10.364], [1.515, 0.957, 10.364], [-0.001, 8.864, 10.394], [-1.539, 6.194, 10.41], [-3.174, 8.92, 10.446], [1.637, 6.206, 10.466], [-1.389, 11.821, 12.13], [3.14, 2.974, 12.161], [0.123, 3.364, 12.147], [1.456, 1.458, 12.169], [-3.736, 8.988, 12.241], [2.367, 6.446, 12.256], [-1.595, 5.969, 12.283], [0.509, 9.107, 12.606], [-2.579, 10.466, 14.253], [1.259, 5.693, 14.054], [2.851, 3.863, 15.03], [0.167, 8.864, 15.13], [0.73, 2.258, 15.244], [-1.888, 8.096, 15.266], [1.411, 7.127, 15.715], [-4.491, 11.055, 15.971], [-0.818, 5.557, 16.265], [-1.561, 12.366, 15.94], [0.197, 3.26, 17.137], [-0.414, 10.55, 17.488], [2.939, 4.841, 17.632], [-2.356, 8.611, 17.372], [3.85, 3.085, 18.661], [-1.595, 6.832, 18.515], [1.86, 1.348, 18.59], [-3.482, 5.713, 18.897], [-3.429, 10.061, 20.25], [2.022, 6.031, 19.957], [-5.064, 8.61, 20.109], [-0.11, 4.496, 20.883]]}}, {"contact_face": "(21-31)", "contact_strains_percent": [2.1, -6.3], "area_angstrom2": 65.6, "formula": "C72In11P32Si72", "electron_barrier_eV": 1.17, "hole_barrier_eV": 1.73, "interface_energy_J_per_m2": 1.49, "rough_electron_barrier_at_the_opposite_face_eV": 1.14, "k_mesh": [6, 2, 1], "largest_force_eV_per_angstrom": 0.1, "relaxation_settled": true, "thickest_mixed_layer_angstrom": 0.0, "contact_atoms": 43, "contact_atoms_over_3.6_angstrom_from_the_semiconductors": 27, "structure_from_the_learned_potential": {"lattice_angstrom": [[4.615, 2.664, 0.0], [-6.153, 10.658, 0.0], [-1.061, -2.39, 36.399]], "species": ["P", "P", "P", "In", "In", "In", "P", "P", "P", "P", "P", "P", "Si", "Si", "Si", "Si", "Si", "Si", "Si", "Si", "C", "C", "C", "C", "C", "C", "C", "C", "Si", "Si", "Si", "Si", "Si", "Si", "Si", "Si", "C", "C", "C", "C", "C", "C", "C", "C", "Si", "Si", "Si", "Si", "Si", "Si", "Si", "Si", "C", "C", "C", "C", "C", "C", "C", "C", "Si", "Si", "Si", "Si", "Si", "Si", "Si", "Si", "C", "C", "C", "C", "C", "C", "C", "C", "Si", "Si", "Si", "Si", "Si", "Si", "Si", "Si", "C", "C", "C", "C", "C", "C", "C", "C", "Si", "Si", "Si", "Si", "Si", "Si", "Si", "Si", "C", "C", "C", "C", "C", "C", "C", "C", "Si", "Si", "Si", "Si", "Si", "Si", "Si", "Si", "C", "C", "C", "C", "C", "C", "C", "C", "Si", "Si", "Si", "Si", "Si", "Si", "Si", "Si", "C", "C", "C", "C", "C", "C", "C", "C", "Si", "Si", "Si", "Si", "Si", "Si", "Si", "Si", "C", "C", "C", "C", "C", "C", "C", "C", "P", "P", "P", "P", "P", "P", "In", "In", "P", "P", "P", "In", "In", "P", "P", "P", "P", "In", "P", "P", "In", "P", "P", "P", "P", "In", "P", "P", "In", "P", "P"], "cartesian_positions_angstrom": [[-2.202, 5.11, -15.222], [-5.208, 10.205, -15.174], [-2.61, 11.95, -15.13], [0.087, 6.273, -14.609], [-4.23, 9.014, -13.015], [2.762, 2.404, -12.929], [1.545, 4.792, -12.694], [-1.364, 3.56, -12.652], [-1.568, 9.649, -12.617], [0.06, 1.835, -12.599], [-3.03, 6.68, -12.603], [-0.149, 7.946, -12.58], [-1.505, 4.364, -10.428], [-4.615, 9.747, -10.418], [1.513, 4.484, -10.406], [-3.084, 7.064, -10.377], [-0.03, 7.177, -10.378], [0.028, 1.765, -10.367], [-1.559, 9.775, -10.356], [3.069, 1.787, -10.386], [-1.514, 6.176, -9.818], [1.517, 6.259, -9.799], [3.062, 3.585, -9.78], [-3.08, 8.852, -9.762], [-1.551, 11.555, -9.762], [-4.604, 11.522, -9.761], [0.029, 3.544, -9.753], [-0.02, 8.909, -9.705], [-1.526, 6.205, -7.887], [1.536, 6.235, -7.88], [-3.082, 8.87, -7.868], [3.07, 3.563, -7.878], [-1.543, 11.552, -7.868], [-4.61, 11.536, -7.87], [0.012, 3.554, -7.863], [-0.007, 8.892, -7.836], [-1.541, 2.676, -7.263], [4.609, 2.672, -7.257], [-3.074, 10.649, -7.252], [-1.541, 7.98, -7.252], [0.01, 5.332, -7.255], [-3.071, 5.337, -7.253], [1.545, 2.659, -7.252], [-0.008, 10.667, -7.235], [-4.617, 7.998, -5.342], [-3.075, 10.656, -5.35], [-3.072, 5.33, -5.35], [-1.54, 7.988, -5.349], [-1.538, 2.668, -5.354], [0.004, 5.331, -5.351], [-0.001, 0.003, -5.352], [1.542, 2.663, -5.351], [-1.541, 11.549, -4.721], [1.539, 0.886, -4.724], [-0.0, 8.881, -4.725], [-3.075, 8.88, -4.72], [1.54, 6.218, -4.724], [-1.535, 6.214, -4.721], [3.077, 3.555, -4.725], [0.002, 3.552, -4.726], [-1.538, 11.546, -2.831], [1.538, 0.888, -2.831], [0.0, 8.882, -2.831], [-3.077, 8.882, -2.831], [1.538, 6.217, -2.831], [-1.538, 6.217, -2.831], [3.077, 3.553, -2.831], [0.0, 3.553, -2.831], [-3.077, 12.434, -2.204], [0.0, 1.776, -2.204], [-1.538, 9.77, -2.204], [-4.615, 9.77, -2.204], [0.0, 7.105, -2.204], [-3.077, 7.105, -2.204], [1.538, 4.441, -2.204], [-1.538, 4.441, -2.204], [-3.077, 12.434, -0.317], [0.0, 1.776, -0.317], [-1.538, 9.77, -0.317], [-4.615, 9.77, -0.317], [0.0, 7.105, -0.317], [-3.077, 7.105, -0.317], [1.538, 4.441, -0.317], [-1.538, 4.441, -0.317], [-4.615, 7.993, 0.307], [-3.077, 10.658, 0.307], [-3.077, 5.329, 0.307], [-1.538, 7.993, 0.307], [-1.538, 2.664, 0.307], [0.0, 5.329, 0.307], [0.0, 0.0, 0.307], [1.538, 2.664, 0.307], [-4.615, 7.993, 2.2], [-3.077, 10.658, 2.2], [-3.077, 5.329, 2.2], [-1.538, 7.993, 2.2], [-1.538, 2.664, 2.2], [0.0, 5.329, 2.2], [0.0, 0.0, 2.2], [1.538, 2.664, 2.2], [-3.077, 12.434, 2.831], [0.0, 1.776, 2.831], [-1.538, 9.77, 2.831], [-4.615, 9.77, 2.831], [0.0, 7.105, 2.831], [-3.077, 7.105, 2.831], [1.538, 4.441, 2.831], [-1.538, 4.441, 2.831], [-3.078, 12.432, 4.722], [0.003, 1.769, 4.723], [-1.543, 9.77, 4.72], [-4.616, 9.766, 4.727], [0.003, 7.106, 4.708], [-3.078, 7.107, 4.719], [1.54, 4.436, 4.715], [-1.533, 4.438, 4.712], [-1.544, 11.543, 5.358], [1.543, 0.882, 5.36], [-0.006, 8.881, 5.341], [-3.076, 8.881, 5.364], [1.541, 6.216, 5.33], [-1.533, 6.218, 5.331], [3.075, 3.55, 5.353], [0.003, 3.547, 5.348], [-1.527, 6.218, 7.205], [1.543, 6.218, 7.203], [-0.01, 8.879, 7.222], [0.004, 3.541, 7.234], [3.067, 3.551, 7.242], [-1.546, 11.542, 7.249], [-4.608, 11.537, 7.252], [-3.073, 8.877, 7.261], [-3.07, 5.337, 7.806], [0.011, 5.33, 7.837], [-0.005, 10.65, 7.861], [-0.003, 0.004, 7.861], [-1.532, 7.967, 7.882], [3.064, 5.339, 7.855], [1.536, 2.647, 7.885], [-3.074, 10.653, 7.925], [-3.079, 5.347, 9.661], [0.015, 5.322, 9.714], [-4.592, 8.007, 9.743], [4.564, 2.692, 9.742], [3.062, 5.333, 9.748], [-1.54, 7.962, 9.797], [1.561, 2.67, 9.796], [-3.061, 10.623, 9.856], [0.008, 8.873, 10.336], [-0.001, 3.556, 10.334], [1.503, 6.284, 10.365], [-1.528, 6.131, 10.411], [-3.054, 8.843, 10.392], [3.054, 3.588, 10.367], [-1.509, 11.576, 10.395], [-4.622, 11.527, 10.462], [0.038, 8.63, 12.176], [1.398, 6.796, 12.174], [-1.463, 5.475, 12.213], [-0.032, 3.678, 12.198], [0.988, 0.613, 12.221], [-1.253, 11.81, 12.22], [-3.258, 8.31, 12.579], [2.914, 4.137, 12.625], [-4.275, 11.376, 14.216], [3.454, 2.208, 14.418], [-3.086, 9.331, 14.914], [-2.052, 5.422, 15.01], [-0.93, 10.969, 15.557], [1.683, 4.927, 15.441], [-0.082, 3.768, 15.046], [0.136, 8.485, 16.242], [-1.876, 7.731, 16.134], [0.501, 1.821, 16.864], [2.813, 3.253, 16.302], [-1.111, 4.808, 18.209], [1.092, 6.375, 17.729], [-2.073, 11.295, 18.005], [-4.129, 10.448, 17.978], [1.973, 4.193, 19.413], [0.036, 3.158, 19.151], [-3.023, 7.867, 18.702], [-1.015, 9.757, 19.217], [-4.658, 11.081, 20.039], [3.602, 2.243, 20.106], [0.285, 7.071, 20.21], [-1.627, 6.01, 19.99]]}, "structure_relaxed_in_r2scan": {"lattice_angstrom": [[4.615, 2.664, 0.0], [-6.153, 10.658, 0.0], [-1.07, -2.347, 36.398]], "species": ["P", "P", "P", "In", "In", "In", "P", "P", "P", "P", "P", "P", "Si", "Si", "Si", "Si", "Si", "Si", "Si", "Si", "C", "C", "C", "C", "C", "C", "C", "C", "Si", "Si", "Si", "Si", "Si", "Si", "Si", "Si", "C", "C", "C", "C", "C", "C", "C", "C", "Si", "Si", "Si", "Si", "Si", "Si", "Si", "Si", "C", "C", "C", "C", "C", "C", "C", "C", "Si", "Si", "Si", "Si", "Si", "Si", "Si", "Si", "C", "C", "C", "C", "C", "C", "C", "C", "Si", "Si", "Si", "Si", "Si", "Si", "Si", "Si", "C", "C", "C", "C", "C", "C", "C", "C", "Si", "Si", "Si", "Si", "Si", "Si", "Si", "Si", "C", "C", "C", "C", "C", "C", "C", "C", "Si", "Si", "Si", "Si", "Si", "Si", "Si", "Si", "C", "C", "C", "C", "C", "C", "C", "C", "Si", "Si", "Si", "Si", "Si", "Si", "Si", "Si", "C", "C", "C", "C", "C", "C", "C", "C", "Si", "Si", "Si", "Si", "Si", "Si", "Si", "Si", "C", "C", "C", "C", "C", "C", "C", "C", "P", "P", "P", "P", "P", "P", "In", "In", "P", "P", "P", "In", "In", "P", "P", "P", "P", "In", "P", "P", "In", "P", "P", "P", "P", "In", "P", "P", "In", "P", "P"], "cartesian_positions_angstrom": [[-2.19, 5.098, -15.214], [-5.192, 10.162, -15.138], [-2.599, 11.928, -15.063], [0.063, 6.304, -14.604], [-4.24, 9.02, -12.957], [2.755, 2.413, -12.89], [1.544, 4.825, -12.7], [-1.36, 3.558, -12.664], [-1.62, 9.663, -12.632], [0.083, 1.847, -12.624], [-3.048, 6.674, -12.609], [-0.17, 7.989, -12.59], [-1.509, 4.365, -10.428], [-4.619, 9.742, -10.423], [1.514, 4.487, -10.407], [-3.084, 7.065, -10.378], [-0.028, 7.174, -10.383], [0.028, 1.764, -10.381], [-1.563, 9.774, -10.361], [3.072, 1.783, -10.402], [-1.516, 6.18, -9.814], [1.517, 6.258, -9.786], [3.063, 3.586, -9.777], [-3.078, 8.85, -9.751], [-1.552, 11.548, -9.758], [-4.606, 11.522, -9.763], [0.027, 3.543, -9.751], [-0.02, 8.908, -9.704], [-1.524, 6.204, -7.888], [1.535, 6.236, -7.879], [-3.082, 8.87, -7.869], [3.071, 3.564, -7.883], [-1.544, 11.549, -7.873], [-4.61, 11.535, -7.879], [0.014, 3.552, -7.868], [-0.007, 8.893, -7.841], [-1.541, 2.677, -7.255], [4.608, 2.67, -7.252], [-3.076, 10.649, -7.243], [-1.539, 7.98, -7.245], [0.01, 5.329, -7.247], [-3.071, 5.339, -7.247], [1.544, 2.659, -7.248], [-0.007, 10.666, -7.228], [-4.618, 7.997, -5.345], [-3.076, 10.656, -5.352], [-3.073, 5.331, -5.351], [-1.539, 7.987, -5.351], [-1.54, 2.669, -5.356], [0.003, 5.33, -5.352], [-0.003, 0.003, -5.356], [1.541, 2.663, -5.356], [-1.541, 11.549, -4.716], [1.538, 0.888, -4.72], [-0.0, 8.88, -4.719], [-3.075, 8.88, -4.716], [1.539, 6.22, -4.719], [-1.536, 6.215, -4.716], [3.076, 3.556, -4.721], [0.001, 3.553, -4.721], [-1.538, 11.546, -2.831], [1.538, 0.888, -2.831], [0.0, 8.882, -2.831], [-3.077, 8.882, -2.831], [1.538, 6.217, -2.831], [-1.538, 6.217, -2.831], [3.077, 3.553, -2.831], [0.0, 3.553, -2.831], [-3.077, 12.434, -2.204], [0.0, 1.776, -2.204], [-1.538, 9.77, -2.204], [-4.615, 9.77, -2.204], [0.0, 7.105, -2.204], [-3.077, 7.105, -2.204], [1.538, 4.441, -2.204], [-1.538, 4.441, -2.204], [-3.077, 12.434, -0.317], [0.0, 1.776, -0.317], [-1.538, 9.77, -0.317], [-4.615, 9.77, -0.317], [0.0, 7.105, -0.317], [-3.077, 7.105, -0.317], [1.538, 4.441, -0.317], [-1.538, 4.441, -0.317], [-4.615, 7.993, 0.307], [-3.077, 10.658, 0.307], [-3.077, 5.329, 0.307], [-1.538, 7.993, 0.307], [-1.538, 2.664, 0.307], [0.0, 5.329, 0.307], [0.0, 0.0, 0.307], [1.538, 2.664, 0.307], [-4.615, 7.993, 2.2], [-3.077, 10.658, 2.2], [-3.077, 5.329, 2.2], [-1.538, 7.993, 2.2], [-1.538, 2.664, 2.2], [0.0, 5.329, 2.2], [0.0, 0.0, 2.2], [1.538, 2.664, 2.2], [-3.077, 12.434, 2.831], [0.0, 1.776, 2.831], [-1.538, 9.77, 2.831], [-4.615, 9.77, 2.831], [0.0, 7.105, 2.831], [-3.077, 7.105, 2.831], [1.538, 4.441, 2.831], [-1.538, 4.441, 2.831], [-3.079, 12.434, 4.724], [0.002, 1.772, 4.726], [-1.542, 9.773, 4.721], [-4.615, 9.769, 4.728], [0.002, 7.109, 4.71], [-3.076, 7.111, 4.721], [1.54, 4.439, 4.717], [-1.534, 4.44, 4.714], [-1.543, 11.547, 5.356], [1.542, 0.885, 5.358], [-0.003, 8.884, 5.337], [-3.074, 8.886, 5.359], [1.54, 6.219, 5.328], [-1.532, 6.218, 5.33], [3.074, 3.553, 5.353], [0.003, 3.55, 5.348], [-1.525, 6.224, 7.207], [1.544, 6.224, 7.204], [-0.006, 8.885, 7.222], [0.004, 3.546, 7.24], [3.067, 3.555, 7.247], [-1.544, 11.548, 7.253], [-4.606, 11.544, 7.256], [-3.07, 8.882, 7.259], [-3.066, 5.341, 7.803], [0.013, 5.337, 7.837], [-0.002, 10.656, 7.851], [-0.001, 0.011, 7.861], [-1.528, 7.974, 7.871], [3.063, 5.344, 7.852], [1.535, 2.653, 7.886], [-3.073, 10.658, 7.915], [-3.08, 5.353, 9.662], [0.018, 5.323, 9.716], [-4.592, 8.011, 9.74], [4.566, 2.696, 9.747], [3.061, 5.336, 9.75], [-1.538, 7.971, 9.787], [1.555, 2.675, 9.804], [-3.055, 10.627, 9.853], [0.009, 8.88, 10.328], [-0.007, 3.559, 10.343], [1.506, 6.29, 10.368], [-1.527, 6.141, 10.403], [-3.051, 8.842, 10.378], [3.05, 3.591, 10.371], [-1.504, 11.585, 10.388], [-4.619, 11.53, 10.455], [0.046, 8.664, 12.172], [1.422, 6.809, 12.172], [-1.461, 5.512, 12.198], [-0.032, 3.677, 12.205], [1.003, 0.62, 12.214], [-1.256, 11.815, 12.222], [-3.274, 8.328, 12.558], [2.905, 4.145, 12.652], [-4.303, 11.412, 14.243], [3.439, 2.206, 14.44], [-3.092, 9.295, 14.912], [-2.124, 5.365, 14.991], [-0.947, 10.932, 15.548], [1.663, 4.876, 15.432], [-0.144, 3.726, 15.116], [0.108, 8.418, 16.217], [-1.914, 7.679, 16.127], [0.504, 1.788, 16.888], [2.807, 3.232, 16.327], [-1.081, 4.767, 18.164], [1.115, 6.354, 17.717], [-2.065, 11.31, 18.027], [-4.113, 10.454, 18.026], [1.978, 4.191, 19.447], [0.04, 3.136, 19.178], [-3.014, 7.866, 18.691], [-1.002, 9.773, 19.239], [-4.659, 11.074, 20.085], [3.605, 2.25, 20.132], [0.277, 7.084, 20.168], [-1.616, 6.006, 19.932]]}}], "notes_on_the_results": {"notes": ["the search could add or remove atoms at the chemical potentials given, as if from a reservoir, and the interface energy includes what that gained; had the two crystals been their only source, with pure elements left over, the same cells would give 1.51 J/m², or less if those elements reacted in turn"]}, "run_times": ["structure search with the learned potential PET-MAD, 2 runs (187 atoms): 989 to 993 s each on 16 vCPUs (AMD EPYC).", "r²SCAN relaxation in our DFT code, 2 runs (187 atoms): 263 to 290 s each on 16 vCPUs (Intel Xeon).", "r²SCAN single point in our DFT code (187 atoms): 473 s on 16 vCPUs (Intel Xeon).", "r²SCAN single point in our DFT code (187 atoms): 120 s on 16 vCPUs (Intel Xeon)."]}